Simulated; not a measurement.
{"formula": "Ca5Al6O14", "space_group": "Cmc2_1", "property": "lattice thermal conductivity", "of": {"temperature_K": 600}, "method": {"name": "the phonons' Boltzmann equation with three-phonon, four-phonon and isotope scattering, and wave-like tunnelling between branches, on forces from r²SCAN", "program": "The DFT code, phono3py 4.13 and FourPhonon 1.3, with our own scripts for the force constants", "known_error": "In our test of r²SCAN near 300 K on 7 crystals with such strongly damped phonons, it was typically a factor of 1.4 from the measured value, and mostly too low."}, "notes": ["The conductivity is a mean over directions, for the perfect lattice as it is at 0 K, whether or not that survives to this temperature.", "The force constants were fitted to the forces in 70 randomly displaced supercells, with Born charges found by perturbation theory with r²SCAN.", "The strongest bonds set the cubic forces' share, which says little of a loosely held atom.", "The carriers' medians are weighted by the heat that each mode carries, and that of the free path needn't be the product of the other two. These medians follow whichever modes still carry the heat, so more scattering can raise them.", "Branches are counted from the lowest at each wavevector.", "The phonons' mesh has 90 wavevectors, and a listed mode's share of the heat is that of all its equivalent wavevectors together. The modes nearest Γ also stand for the longer waves that the mesh misses, so their shares, and those of the lowest frequencies, depend on the mesh. The four-phonon rates are sampled at random, so the lifetime and share of a mode that is scattered mostly that way can be far off.", "Tunnelling between branches is in the conductivity, and is left out of the shares of the heat and of the medians.", "The grains' walls are taken to scatter every phonon. The values by axis within one grain have the bulk crystal's tunnelling.", "An element's sites are numbered in the order in which the structure lists them.", "Wavevectors q are in the reciprocal axes of the conventional cell.", "The remaining notes are on the crystal's structure and ground state.", "The gap in r²SCAN is typically 20 to 30% too narrow, by our tests."], "caution": "Some of these results are doubtful; see the notes after them.", "values": {"conductivity_W_per_m_K": 2.1, "conductivity_by_axis_W_per_m_K": {"a": 2.2, "b": 2.1, "c": 2.0}, "isotopically_pure_conductivity_W_per_m_K": 2.1, "conductivity_in_100_nm_grains_W_per_m_K": 1.9, "conductivity_by_axis_within_one_100_nm_grain_W_per_m_K": {"a": 2.1, "b": 2.0, "c": 1.7}, "frequency_below_which_heat_is_carried_in_100_nm_grains_cm-1": {"50%": 76, "90%": 427}, "percent_of_heat_by_the_lowest_three_branches_in_100_nm_grains": 56, "lattice_thermal_diffusivity_mm2_per_s": 0.71, "isochoric_heat_capacity_MJ_per_m3_K": 2.94, "heat_carriers": {"median_free_path_nm": 11, "median_speed_km_per_s": 3.7, "median_lifetime_ps": 2.4, "percent_of_heat_capacity_that_carries_half_the_heat": 0.33}, "frequency_below_which_heat_is_carried_cm-1": {"50%": 64, "90%": 377}, "percent_of_heat_by_frequency_cm-1": {"0 to 100": 74, "100 to 200": 9, "200 to 300": 4, "300 to 400": 3, "400 to 500": 4, "500 to 600": 1, "over 600": 4}, "percent_of_heat_by_branch": {"1": 15, "2": 27, "3": 19, "4": 2, "5": 5, "6": 5, "7 to 150": 27}, "modes_that_carry_the_most_heat": [{"branch": 3, "at": "q = (0, 0, 1/5)", "equivalent_wavevectors": 2, "frequency_cm-1": 52, "speed_km_per_s": 7.8, "lifetime_ps": 10, "percent_of_heat": 10.8}, {"branch": 2, "at": "q = (1/3, 0, 1/5)", "equivalent_wavevectors": 4, "frequency_cm-1": 50, "speed_km_per_s": 4.6, "lifetime_ps": 7.4, "percent_of_heat": 7.9}, {"branch": 2, "at": "q = (0, 1/3, 1/5)", "equivalent_wavevectors": 4, "frequency_cm-1": 55, "speed_km_per_s": 4.3, "lifetime_ps": 5.2, "percent_of_heat": 5.0}, {"branch": 5, "at": "q = (0, 1/3, 0)", "equivalent_wavevectors": 2, "frequency_cm-1": 79, "speed_km_per_s": 6.6, "lifetime_ps": 3.0, "percent_of_heat": 4.4}, {"branch": 6, "at": "q = (0, 1/3, 1/5)", "equivalent_wavevectors": 4, "frequency_cm-1": 89, "speed_km_per_s": 5.9, "lifetime_ps": 1.9, "percent_of_heat": 3.3}, {"branch": 2, "at": "q = (0, 0, 1/5)", "equivalent_wavevectors": 2, "frequency_cm-1": 28, "speed_km_per_s": 4.2, "lifetime_ps": 10, "percent_of_heat": 3.1}, {"branch": 3, "at": "q = (1/3, 0, 0)", "equivalent_wavevectors": 2, "frequency_cm-1": 76, "speed_km_per_s": 6.6, "lifetime_ps": 2.3, "percent_of_heat": 3.1}, {"branch": 2, "at": "q = (1/3, 0, 0)", "equivalent_wavevectors": 2, "frequency_cm-1": 38, "speed_km_per_s": 3.7, "lifetime_ps": 5.8, "percent_of_heat": 2.5}], "heat_capacity_weighted_anharmonic_linewidth_percent_of_frequency": 4.9, "cubic_forces_at_classical_thermal_displacements_percent_of_harmonic": 21, "four_phonon_percent_of_heat_carrying_phonons_scattering": 16, "tunnelling_percent_of_conductivity": 53}, "structure": {"cell": {"a": 11.265, "b": 10.978, "c": 10.284}, "sites": [["Ca", "4a", 0, 0.0246, 0], ["Ca", "8b", 0.1417, 0.3182, 0.0423], ["Ca", "8b", 0.1586, 0.3936, 0.4917], ["Al", "4a", 0, 0.201, 0.3018], ["Al", "4a", 0, 0.4988, 0.7784], ["Al", "8b", 0.1434, 0.1459, 0.7325], ["Al", "8b", 0.2442, 0.0985, 0.2657], ["O", "4a", 0, 0.1272, 0.6737], ["O", "4a", 0, 0.1987, 0.1328], ["O", "4a", 0, 0.3544, 0.3527], ["O", "4a", 0, 0.4929, 0.1093], ["O", "8b", 0.1271, 0.4358, 0.8562], ["O", "8b", 0.1263, 0.1317, 0.3702], ["O", "8b", 0.1593, 0.1488, 0.9015], ["O", "8b", 0.2152, 0.2766, 0.6656], ["O", "8b", 0.2261, 0.0249, 0.6565]], "relaxed_in": "r²SCAN", "starting_structure": "a measured one from the Crystallography Open Database"}, "ground_state": {"method": "r²SCAN", "program": "dft", "energy_above_hull_meV_per_atom": 0, "magnetic_order": "none"}, "notes_on_the_results": {"notes": ["The conductivity would be 10% higher without four-phonon scattering, and unchanged in the relaxation-time approximation.", "Our own correction for the longest sound waves, which phono3py's mesh samples poorly, gives 9% of the conductivity.", "Tunnelling isn't calculated again for the mean values without four-phonon scattering, with one isotope of each element and in grains, but is held at 1.1 W/(m K).", "By the fitted force constants, the lowest optical mode at Γ is 68 cm⁻¹, moving the atoms mostly along a, with 44% of its kinetic energy on Ca (25% on Ca3 and 14% on Ca2), 31% on O and 25% on Al; and the lowest mode of the waves that double the cell, at q = (0, 0, 1/2), is 44 cm⁻¹, moving the atoms mostly along a, with 38% of its kinetic energy on Ca (16% on Ca2 and 15% on Ca3), 36% on O and 26% on Al.", "At 600 K its phonons are strongly damped. Heat then also shifts their frequencies, which is left out, and can change the value by a third or more.", "A separate calculation of its harmonic spectrum, by frozen waves, found no imaginary mode at its own wavevectors."]}, "run_times": {"this_property": ["Drawing of randomly displaced supercells: 9 s on 4 vCPUs (AMD EPYC).", "r²SCAN single point, 74 runs: from 12 s (200 atoms, 1 k-point) to 72 s (250 atoms, 4 k-points) on 16 vCPUs (AMD EPYC), summing to 38 min.", "r²SCAN DFPT permittivity and Born charges with their ground state (50 atoms, 16 k-points, further k-points of its own for the field's response): 4.5 min on 4 vCPUs (AMD EPYC 7R13).", "phono3py and FourPhonon, phonon Boltzmann transport with three-phonon scattering and randomly sampled four-phonon processes, after a fit of force constants to given forces (50 atoms, 90 three-phonon q-points): 23 min on 16 vCPUs (Intel Xeon).", "Together these used 16 vCPU-hours."]}}